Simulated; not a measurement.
{"formula": "SbSeS5", "space_group": "P1", "property": "Pockels effect", "method": {"name": "r²SCAN perturbation theory for χ⁽²⁾, the Raman tensors and the Born charges, and r²SCAN+rVV10 finite displacements for the vibrations at Γ, in a clamped cell at 0 K and at low optical frequency", "program": "The DFT code, with our own scripts for combining those by Veithen, Gonze and Ghosez's formula", "known_error": "In our tests on ten bulk crystals with gaps over 1.5 eV in r²SCAN, a main entry was typically 16% from the measured one and 0.6 to 1.3 times it, but three or four times off against films of AlN and GaN, and other entries were rougher."}, "notes": ["r is in Voigt's notation, with x along a and y in the plane of a and b. Symmetry gives the entries that aren't listed, and all change sign in the inverted crystal.", "Each largest value is over all polarisations of the light and directions of the field. The field's sense, which isn't given, is the one that makes r positive, and its parts' signs follow that.", "A field E changes the refractive index n by −n³rE/2.", "The electrons' and the ions' parts are given for the six largest entries only.", "The values leave out spin–orbit coupling.", "The remaining notes are on the crystal's structure and ground state.", "The gap in r²SCAN+rVV10 is typically 20 to 30% too narrow, by our tests."], "caution": "The crystal's structure or ground state is in some doubt; see the notes after the results.", "values": {"largest_r_pm_per_V": 15.7, "largest_n3r_pm_per_V": 228, "largest_n3r_over_the_permittivity_along_the_field_pm_per_V": 26.9, "of_the_largest_r": {"light_polarised": "at θ = 47° from z and φ = 111° from x", "field": "at θ = 48° from z and φ = 123° from x", "electrons_part_pm_per_V": 6.54, "ions_part_pm_per_V": 9.19, "clamped_permittivity_along_the_field": 8.71, "vibrations_that_give_most": [{"frequency_cm-1": 43, "part_pm_per_V": 1.84, "kinetic_energy": "57% on Sb and 35% on S"}, {"frequency_cm-1": 120, "part_pm_per_V": 1.18, "kinetic_energy": "67% on S, 19% on Se and 14% on Sb"}]}, "of_the_largest_n3r_over_the_permittivity": {"light_polarised": "at θ = 50° from z and φ = 115° from x", "field": "at θ = 55° from z and φ = 103° from x", "refractive_index": 2.443, "r_pm_per_V": 15.0, "electrons_part_pm_per_V": 6.65, "ions_part_pm_per_V": 8.34, "clamped_permittivity_along_the_field": 8.12, "vibrations_that_give_most": [{"frequency_cm-1": 43, "part_pm_per_V": 1.7, "kinetic_energy": "57% on Sb and 35% on S"}]}, "r_pm_per_V": {"r22": -8.03, "r33": -5.42, "r31": 4.85, "r43": -4.61, "r23": -4.07, "r42": -3.72, "r32": -3.37, "r53": 3.17, "r41": 2.91, "r11": 2.08, "r21": 2.0, "r52": 1.84, "r13": -1.6, "r63": 1.31, "r51": -1.24, "r62": 1.07, "r12": -0.14, "r61": -0.02}, "electrons_parts_pm_per_V": {"r22": -4.54, "r33": -1.0, "r31": 1.88, "r43": -1.12, "r23": -1.93, "r42": -1.92}, "ions_parts_pm_per_V": {"r22": -3.49, "r33": -4.42, "r31": 2.97, "r43": -3.49, "r23": -2.14, "r42": -1.8}, "refractive_indices_for_light_polarised": {"at θ = 80° from z and φ = −129° from x": 2.25, "at θ = 17° from z and φ = 105° from x": 2.432, "at θ = 76° from z and φ = −37° from x": 2.516}}, "structure": {"cell": {"a": 6.346, "b": 7.174, "c": 9.685, "alpha": 68.86, "beta": 75.93, "gamma": 78.93}, "sites": [["Sb", "1a", 0, 0, 0], ["Sb", "1a", 0.3281, 1.0603, 0.282], ["Se", "1a", 0.1411, 0.1868, 0.5939], ["Se", "1a", 0.8353, 0.6874, 0.5492], ["S", "1a", -0.0565, -0.0406, 0.7675], ["S", "1a", 0.3806, 0.0939, -0.1107], ["S", "1a", 0.5125, 0.9137, 0.0753], ["S", "1a", 0.3535, 0.7039, 0.4556], ["S", "1a", 0.5756, 0.4494, 0.2105], ["S", "1a", 0.4749, 0.6906, 0.6359], ["S", "1a", 0.5967, 0.447, -0.0062], ["S", "1a", 0.6552, 1.1477, 0.3288], ["S", "1a", 0.9225, 0.3727, -0.0781], ["S", "1a", 0.9187, 0.4301, 0.4647]], "relaxed_in": "r²SCAN+rVV10", "starting_structure": "a calculated one from the Alexandria database"}, "ground_state": {"method": "r²SCAN+rVV10", "program": "dft", "energy_above_hull_meV_per_atom": 106, "magnetic_order": "none"}, "notes_on_the_results": {"notes": ["The electrons' response keeps r²SCAN's own gap, which is about 1.9 eV on its k-mesh, though a mesh can miss the band edges. The cell is clamped, as above its acoustic resonances, so the part that a piezoelectric strain adds is left out.", "The product n³r is largest for about the same light and field as r.", "The remaining notes are on the crystal's structure and ground state.", "The crystal's relaxation moved far from the starting structure."]}, "run_times": {"this_property": ["r²SCAN DFPT Raman tensors and χ⁽²⁾ with their ground state (14 atoms, 48 k-points, 120-point k-mesh for the density and further k-points of its own for the field's response): 3.1 min on 16 vCPUs (AMD EPYC).", "r²SCAN+rVV10 finite-difference Γ-point phonons with their ground state (14 atoms, 48 k-points): 7.6 min on 16 vCPUs (AMD EPYC).", "r²SCAN DFPT permittivity and Born charges with their ground state (14 atoms, 48 k-points, further k-points of its own for the field's response): 5 s on one H100 GPU.", "Together these used 2.9 vCPU-hours and 5 s of an H100."]}}